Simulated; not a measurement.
{"formula": "MgMnGaO4", "space_group": "P4_122", "property": "relaxed structure and formation energy", "method": {"name": "r²SCAN+U (U = 1.7 eV on Mn)", "program": "dft", "known_error": "On oxides and halides with a U in our tests, it missed measured formation enthalpies by 0.03 eV per atom and volumes by 1% on average. Its competing phases and elements may have used any of our builds. Put on one zero, their energies agreed within 0.13 meV per atom in nine of ten, but about one magnetic run in fifty ended in another state."}, "notes": ["A learned potential took the relaxation's first steps, and DFT finished it. No distortion of lower symmetry was looked for, except any that an order of spins or orbitals brings, so the crystal may be unstable against one.", "The hull is built from a list of measured and predicted phases of these elements, in the same method. Most of those were relaxed by a learned potential and then loosely by DFT, which in a few left the potential's cell as it was.", "The energies of the metals with a U, and of O₂, F₂ and Cl₂, each have a shift that is fitted to measured formation enthalpies.", "A label such as O1 counts that element's sites, in the structure's order.", "The formation energy is relative to hcp Mg, Mn's fitted energy, α-Ga and O₂'s fitted energy.", "Our list of phases has no other structure of this formula, so none was compared.", "Its gap is called direct or indirect in the zone of the magnetic cell, which is twice as large as the crystal's primitive cell and folds its bands.", "In our tests on oxides, the gap in r²SCAN with a U missed measured ones by 0.5 eV on average, and was about as often too wide as too narrow.", "r²SCAN+U can choose the wrong magnetic order, or give one to a crystal that really has none."], "caution": "Some of these results are doubtful; see the notes after them.", "values": {"formation_energy_eV_per_atom": -2.395, "energy_above_hull_meV_per_atom": 10, "band_gap_eV": 1.47, "gap_is_direct": false, "least_direct_gap_eV": 1.54, "density_g_per_cm3": 4.88, "volume_Å3_per_atom": 10.35, "magnetic_order": "antiferromagnetic", "kind_of_order_is_decided_in_this_method": true, "net_moment_μB_per_formula_unit": 0.0, "dimensions_of_bonding": 3, "is_polar": false, "nearest_neighbours_Å": {"Ga–O": 1.86, "Mn–O": 1.95, "Mg–O": 2.02}, "neighbours": {"Mg": "6 O (4 at 2.02 and 2 at 2.16 Å) [MgO₆ octahedron, angles 85 to 95°]", "Mn": "6 O (4 at 1.95 and 2 at 2.19 Å) [MnO₆ octahedron, uneven bonds, angles 86 to 94°]", "Ga": "4 O (2 at 1.86 and 2 at 1.88 Å) [GaO₄ tetrahedron]", "O1": "1 Ga at 1.88 Å, 1 Mn at 1.95 Å and 2 Mg at 2.02 and 2.16 Å", "O2": "1 Ga at 1.86 Å, 2 Mn at 1.95 and 2.19 Å and 1 Mg at 2.02 Å"}, "shortest_distances_of_other_pairs_Å": {"Mg–Mn": 2.89, "Mg–Mg": 2.96, "Mn–Mn": 3.02, "Mn–Ga": 3.39, "Mg–Ga": 3.41, "Ga–Ga": 3.55}, "lowest_mixture_of_other_formulas": [{"formula": "MgGa2O4", "space_group": "P4_122", "share_of_atoms": 0.5, "formation_energy_eV_per_atom": -2.477, "structure_is_from": "OQMD"}, {"formula": "MgMn2O4", "space_group": "I4_1/amd", "share_of_atoms": 0.5, "formation_energy_eV_per_atom": -2.335, "structure_is_from": "the Materials Project"}], "energy_above_that_mixture_meV_per_atom": 10}, "structure": {"cell": {"a": 5.77, "c": 8.703}, "sites": [["Mg", "4a", 0, 0.2451, 0], ["Mn", "4b", 0.5, 0.2436, 0], ["Ga", "4c", 0.2568, 0.2568, 0.375], ["O", "8d", 0.0077, 0.2583, 0.752], ["O", "8d", 0.2587, 0.4802, 0.0008]], "relaxed_in": "r²SCAN+U (U = 1.7 eV on Mn)", "before_relaxation": {"source": "a calculated one from the Open Quantum Materials Database", "space_group": "P4_122", "cell": {"a": 5.812, "c": 8.517}, "sites": [["Mg", "4a", 0, 0.2442, 0], ["Mn", "4b", 0.5, 0.2423, 0], ["Ga", "4c", 0.2568, 0.2568, 0.375], ["O", "8d", 0.0086, 0.2564, 0.7521], ["O", "8d", 0.2571, 0.4781, 0.0014]]}}, "notes_on_the_results": {"notes": ["Through its 6 O, Mg shares edges with 2 Mg and 4 Mn, and corners with 6 Ga. Through its 6 O, Mn shares edges with 4 Mg and 2 Mn, and corners with 6 Ga. Through its 4 O, Ga shares corners with 6 Mg and 6 Mn.", "In rougher runs, whose k-points may differ, another magnetic order lies only 1.9 meV per Mn above the one that is given, and has a gap in r²SCAN+U that is about 0.5 eV narrower.", "Occupations of the d shells' natural orbitals, out of 1 for each spin, with U = 1.7 eV on Mn: Mn, majority 1.00 × 3, 0.99, 0.45 and minority 0.25, 0.16, 0.08, 0.06 × 2.", "The electrons with a U may settle in several states, and this is the lowest that a search found in this cell."]}, "run_times": {"relaxation_and_ground_state": ["The learned potential PET-OMat, first guess at the structure, which DFT may not use (28 atoms): 16 s on 4 vCPUs (AMD EPYC).", "r²SCAN+U single point, 3 runs (28 atoms, spin-polarised): from 31 s (36 k-points) to 37 s (64 k-points, light settings) on 4 vCPUs (AMD EPYC), summing to 1.7 min.", "r²SCAN+U single point, 14 runs (spin-polarised): from 20 s (28 atoms, 64 k-points, light settings) to 81 s (56 atoms, 96 k-points) on 16 vCPUs (AMD EPYC), summing to 8.0 min.", "r²SCAN+U search for the lowest filling of the orbitals, 2 runs (spin-polarised, light settings): 18 s (28 atoms, 8 k-points) and 30 s (56 atoms, 4 k-points) on 4 vCPUs (AMD EPYC).", "r²SCAN+U relaxation, 3 runs (spin-polarised): from 35 s (28 atoms, 64 k-points, 6 steps) to 2.2 min (28 atoms, 192 k-points, 5 steps) on 16 vCPUs (AMD EPYC), summing to 3.7 min.", "r²SCAN+U single point with band energies, 2 runs (56 atoms, 96 k-points, spin-polarised): 93 s (bands at 18 k-points) and 2.6 min (bands at 42 k-points) on 16 vCPUs (AMD EPYC).", "Together these used 4.4 vCPU-hours."]}}